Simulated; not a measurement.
{"material": "Au₂Bi on 4H-SiC(000-1)", "family": "contacts to silicon carbide", "design": {"semiconductor": "4H-SiC", "face": "(000-1)", "contact": "Au2Bi"}, "name": "Au₂Bi on 4H-SiC(000-1)", "semiconductor": "4H-SiC", "semiconductor_face": "(000-1)", "contact": "Au2Bi", "contact_structure": "relaxed from COD 9013900", "contact_space_group": "Fd-3m", "spin": "none, so any magnetic order is left out", "terminating_element": null, "segregated_element": null, "method": "Periodic cells of alternating semiconductor and contact, each with two interfaces and its own orientation of the contact, which takes the strain. The learned potential PET-MAD chose each cell's endings and arrangement. Our DFT code then relaxed all but the semiconductor's middle in r²SCAN (PAW, 480 eV). A barrier joins r²SCAN's Fermi level to the bulk's HSE06 band edges through the electrostatic potential in that middle, with spin–orbit coupling in the valence edge. It is the named face's, and the interface energy is the mean of that face's and the opposite one's. The interface energy is against the bulk semiconductor and the strained contact, whose strain energy is the learned potential's, at the chemical potentials given, which are in the middle of any range that is left free, and against the pure element for any added atoms. That with no reservoir has each cell at the potentials that favour it least, of those that the two crystals allow. A relaxation has settled once its forces are under 0.12 eV/Å and the next step promises under 0.03 eV, or once they are under 0.35 eV/Å and two steps have gained under 0.03 eV.", "check_against_measurements": {"summary": "This method failed its comparison with measurements on such contacts. Against 8 published barriers of cleanly laid or reacted contacts on bare 6H-SiC, it was 0.39 eV off (root mean square), and 0.18 eV too high on average. Seven more, on oxygen-covered 3C-SiC, were 0.71 eV too low. Over all 15, the difference between two contacts was 0.51 eV off, which is worse than the 0.41 eV of predicting none, and had the right sign in only 12 of 23 pairs that differ by 0.2 eV or more. Most compounds, and interface energies, are unchecked. The calculated gaps are 0.11 to 0.14 eV under the measured ones in Hara's thesis (Kyoto University). So these values are this method's, and aren't known to be a real contact's.", "properties": {}}, "notes": ["with one cell, the barrier is that of the arrangement found, and another search could give a different one", "on this polar face the barrier is rough, as the potential's slope in the semiconductor's middle is followed in a straight line to the face", "every interface is clean and at 0 K; the search lets the outer 3 to 4 Å of each crystal mix, which for a reactive metal can take up most or all of the contact, as that may be only 11 Å thick", "the search is short and can miss the lowest arrangement, and the barriers have no image lowering or band bending", "the k-mesh is shifted to leave out the zone's centre, so states at a band's very edge aren't sampled; a negative barrier means that the Fermi level lies in the band, and its size is rough", "VASP supplied the band edges' small steps from the k-mesh to the true extrema, and the spin–orbit shift", "the search could add or remove outer atoms, so the element that meets the contact needn't be the one that usually ends this face"], "electron_barrier_eV": 1.04, "hole_barrier_eV": 2.09, "hse06_band_gap_eV": 3.14, "interface_energy_J_per_m2": 1.2, "interface_energy_with_no_reservoir_J_per_m2": 1.56, "values_are": "means over the cells", "cells_without_a_result": 0, "barrier_standard_error_eV": 0.27, "barrier_standard_error_is": "from the 0.27 eV by which such a contact's cells usually scatter", "chemical_potentials_against_the_elements_eV": {"Si": -0.36, "C": -0.36, "Au": 0.02, "Bi": 0.02}, "cells": [{"contact_face": "(111)", "contact_strains_percent": [-6.1, -6.1], "area_angstrom2": 24.6, "formula": "C24Au11Bi5Si27", "electron_barrier_eV": 1.04, "hole_barrier_eV": 2.09, "interface_energy_J_per_m2": 1.2, "rough_electron_barrier_at_the_opposite_face_eV": 1.66, "k_mesh": [6, 6, 1], "largest_force_eV_per_angstrom": 0.077, "relaxation_settled": true, "thickest_mixed_layer_angstrom": 0.0, "contact_atoms": 16, "contact_atoms_over_3.6_angstrom_from_the_semiconductors": 11, "structure_from_the_learned_potential": {"lattice_angstrom": [[4.614, 2.664, 0.0], [-4.614, 2.664, 0.0], [1.056, 1.669, 36.734]], "species": ["Au", "Au", "Bi", "Au", "Au", "Si", "Si", "Si", "C", "C", "C", "Si", "Si", "Si", "C", "C", "C", "Si", "Si", "Si", "C", "C", "C", "Si", "Si", "Si", "C", "C", "C", "Si", "Si", "Si", "C", "C", "C", "Si", "Si", "Si", "C", "C", "C", "Si", "Si", "Si", "C", "C", "C", "Si", "Si", "Si", "C", "C", "C", "Si", "Si", "Si", "Au", "Au", "Bi", "Au", "Bi", "Au", "Au", "Au", "Bi", "Au", "Bi"], "cartesian_positions_angstrom": [[-0.62, 3.876, -15.22], [-3.036, 2.722, -15.256], [1.572, 2.671, -13.119], [0.011, 5.342, -12.813], [-1.532, 2.678, -12.807], [-0.002, 0.01, -10.41], [-1.534, 2.66, -10.411], [1.54, 2.667, -10.369], [-3.075, 3.551, -9.767], [-0.0, 3.557, -9.77], [3.076, 3.554, -9.76], [-3.077, 3.553, -7.872], [-0.001, 3.556, -7.872], [3.076, 3.555, -7.868], [0.0, 1.78, -7.253], [-1.54, 4.442, -7.252], [1.537, 4.442, -7.252], [0.0, 1.778, -5.353], [1.537, 4.442, -5.353], [-1.538, 4.442, -5.353], [1.537, 0.89, -4.722], [-1.538, 0.89, -4.722], [-0.001, 3.553, -4.722], [1.538, 0.888, -2.832], [-1.538, 0.888, -2.832], [0.0, 3.552, -2.832], [-1.538, 2.664, -2.209], [0.0, 0.0, -2.209], [1.538, 2.664, -2.209], [-1.538, 2.664, -0.315], [0.0, 0.0, -0.315], [1.538, 2.664, -0.315], [1.538, 0.888, 0.315], [-1.538, 0.888, 0.315], [0.0, 3.552, 0.315], [1.538, 0.888, 2.203], [-1.538, 0.888, 2.203], [0.0, 3.552, 2.203], [0.0, 1.776, 2.826], [1.538, 4.44, 2.826], [-1.538, 4.44, 2.826], [-0.0, 1.776, 4.715], [1.538, 4.439, 4.719], [-1.537, 4.439, 4.716], [1.537, 0.892, 5.352], [-1.535, 0.885, 5.356], [-0.001, 3.549, 5.359], [1.535, 0.892, 7.235], [-0.003, 3.545, 7.244], [3.078, 3.544, 7.24], [-1.543, 2.662, 7.854], [-4.614, 2.659, 7.868], [1.539, 2.662, 7.881], [-1.871, 2.492, 9.7], [-4.286, 2.51, 9.722], [1.556, 3.005, 9.75], [-0.061, 1.786, 11.163], [-1.498, 4.423, 11.216], [-3.493, 2.964, 13.343], [-0.499, 2.915, 13.678], [2.614, 2.8, 14.821], [0.459, 4.507, 16.147], [-1.59, 2.72, 16.438], [0.93, 1.885, 17.181], [3.365, 2.898, 18.475], [-2.707, 2.644, 19.08], [0.261, 2.917, 20.213]]}, "structure_relaxed_in_r2scan": {"lattice_angstrom": [[4.614, 2.664, 0.0], [-4.614, 2.664, 0.0], [1.062, 1.708, 36.807]], "species": ["Au", "Au", "Bi", "Au", "Au", "Si", "Si", "Si", "C", "C", "C", "Si", "Si", "Si", "C", "C", "C", "Si", "Si", "Si", "C", "C", "C", "Si", "Si", "Si", "C", "C", "C", "Si", "Si", "Si", "C", "C", "C", "Si", "Si", "Si", "C", "C", "C", "Si", "Si", "Si", "C", "C", "C", "Si", "Si", "Si", "C", "C", "C", "Si", "Si", "Si", "Au", "Au", "Bi", "Au", "Bi", "Au", "Au", "Au", "Bi", "Au", "Bi"], "cartesian_positions_angstrom": [[-0.56, 3.882, -15.233], [-2.995, 2.78, -15.244], [1.573, 2.667, -13.098], [0.018, 5.35, -12.798], [-1.5, 2.714, -12.794], [-0.007, 0.002, -10.403], [-1.536, 2.66, -10.411], [1.537, 2.664, -10.364], [-3.078, 3.546, -9.768], [-0.003, 3.553, -9.76], [3.076, 3.552, -9.759], [-3.078, 3.549, -7.874], [-0.002, 3.552, -7.872], [3.074, 3.551, -7.871], [-0.001, 1.775, -7.246], [-1.54, 4.438, -7.245], [1.536, 4.439, -7.243], [-0.001, 1.776, -5.353], [1.537, 4.44, -5.352], [-1.539, 4.439, -5.353], [1.537, 0.888, -4.718], [-1.539, 0.888, -4.718], [-0.001, 3.552, -4.718], [1.538, 0.888, -2.832], [-1.538, 0.888, -2.832], [0.0, 3.552, -2.832], [-1.538, 2.664, -2.209], [0.0, 0.0, -2.209], [1.538, 2.664, -2.209], [-1.538, 2.664, -0.315], [0.0, 0.0, -0.315], [1.538, 2.664, -0.315], [1.538, 0.888, 0.315], [-1.538, 0.888, 0.315], [0.0, 3.552, 0.315], [1.538, 0.888, 2.203], [-1.538, 0.888, 2.203], [0.0, 3.552, 2.203], [0.0, 1.776, 2.826], [1.538, 4.44, 2.826], [-1.538, 4.44, 2.826], [-0.002, 1.769, 4.716], [1.536, 4.43, 4.72], [-1.538, 4.43, 4.717], [1.535, 0.881, 5.345], [-1.538, 0.875, 5.35], [-0.001, 3.541, 5.363], [1.536, 0.883, 7.226], [-0.008, 3.532, 7.256], [3.076, 3.536, 7.234], [-1.552, 2.646, 7.849], [-4.616, 2.656, 7.863], [1.542, 2.647, 7.876], [-1.914, 2.485, 9.695], [-4.274, 2.628, 9.715], [1.644, 2.896, 9.762], [-0.069, 1.848, 11.174], [-1.36, 4.386, 11.213], [-3.549, 3.025, 13.399], [-0.524, 2.982, 13.688], [2.592, 2.894, 14.826], [0.398, 4.532, 16.193], [-1.607, 2.696, 16.446], [0.944, 1.886, 17.099], [3.334, 2.99, 18.461], [-2.669, 2.781, 19.129], [0.337, 2.99, 20.263]]}}], "notes_on_the_results": {"notes": ["the search could add or remove atoms at the chemical potentials given, as if from a reservoir, and the interface energy includes what that gained; had the two crystals been their only source, with pure elements left over, the same cells would give 1.56 J/m², or less if those elements reacted in turn"]}, "run_times": ["structure search with the learned potential PET-MAD (67 atoms): 400 s on 16 vCPUs (AMD EPYC).", "r²SCAN relaxation in our DFT code (67 atoms): 116 s on 16 vCPUs (Intel Xeon).", "r²SCAN single point in our DFT code (67 atoms): 139 s on 16 vCPUs (Intel Xeon)."]}